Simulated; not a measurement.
{"formula": "BaLa4Cu4FeO13", "space_group": "P4/m", "property": "altermagnetism and spin splitting", "method": {"name": "r²SCAN+U (U = 2.5 eV on Fe)", "program": "dft", "known_error": "Its classing of a given order agreed with a second analysis for all 137 antiferromagnets in our tests, so it is as sure as the calculated order and structure."}, "notes": ["The remaining notes are on the crystal's structure and ground state.", "r²SCAN+U can choose the wrong magnetic order, or give one to a crystal that really has none."], "caution": "The crystal's structure or ground state is in some doubt; see the notes after the results.", "values": {"is_altermagnet": false, "largest_spin_moment_within_a_sphere_μB": 3.84}, "structure": {"cell": {"a": 8.601, "c": 3.917}, "sites": [["Ba", "1a", 0, 0, 0], ["La", "4j", 0.2114, 0.3741, 0], ["Cu", "4k", 0.0882, 0.6686, 0.5], ["Fe", "1d", 0.5, 0.5, 0.5], ["O", "1c", 0.5, 0.5, 0], ["O", "4j", 0.0878, 0.6587, 0], ["O", "4k", 0.1056, 0.2342, 0.5], ["O", "4k", 0.2763, 0.5569, 0.5]], "relaxed_in": "r²SCAN+U (U = 2.5 eV on Fe)", "starting_structure": "a calculated one from the Open Quantum Materials Database"}, "ground_state": {"method": "r²SCAN+U", "program": "dft", "energy_above_hull_meV_per_atom": 0, "magnetic_order": "antiferromagnetic"}, "notes_on_the_results": {"notes": ["In the calculated order, spins are opposed in all of the Fe–Fe pairs at 3.92 Å. The real crystal's pattern can be another.", "It isn't an altermagnet, since a translation takes one spin's atoms to the other's, which makes the two spins' bands the same at every k-point. None of the orders that were searched is one.", "The remaining notes are on the crystal's structure and ground state.", "The ground state's Fermi level lies about 0.3 eV below a gap of about 0.5 eV, with 2 holes between them for every 46 atoms.", "The crystal comes out as a metal with its U, which suits insulators: a U favours moments, and an order of charges or orbitals that would open a gap can be missed."]}}